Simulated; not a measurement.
{"formula": "EuAl3(BO3)4", "space_group": "C2", "property": "dielectric response", "method": {"name": "r²SCAN finite displacements for the vibrations and the Born charges, by forces and Berry phases, and HSE06 perturbation theory for the electronic permittivity, at 0 K, in its magnetic order", "program": "dft", "known_error": "In our tests of this method on magnetic insulators in which HSE06 gave a value, most of them with a U, the electronic permittivity was typically 5% from the measured one (12 crystals, whose mean errors reached 10%), and the static one typically 7% (15, many measured at room temperature, whose mean errors reached 21%)."}, "notes": ["Perturbation theory here doesn't take r²SCAN with spin, so the electronic permittivity is HSE06's, on the same structure. In our tests HSE06's electronic permittivity was 5% below the measured one in MnO, but 20 and 51% above it in two compounds of Eu.", "The indices and the reflectance, at normal incidence, hold well below the gap and above the vibrations, and the polarisability is by Clausius and Mossotti's relation. A single permittivity is a mean over directions, and the single index and the reflectance follow from the mean electronic permittivity. The principal indices are listed lowest first, and the birefringence is their spread.", "Tensors have x along a and y in the plane of a and b, and a Born tensor is that of the atom at its site's listed position, with a row for each direction of the field. An element's sites are numbered in the structure's order.", "The listed frequencies are harmonic, at Γ and transverse, with each degenerate set given once. Stability away from Γ wasn't calculated.", "The static permittivity is for a cell that keeps its shape, so it leaves out any part from a piezoelectric strain.", "The remaining notes are on the crystal's structure and ground state.", "r²SCAN puts Eu's filled 4f levels too high, which narrows the gap of a compound of divalent Eu or closes it, and its volume can be 5% too small. It also binds trivalent Eu too weakly, by about 0.6 eV for each Eu atom beyond its usual error, in our test against measurement.", "Beside the open 4f shell of trivalent Ce, Eu or Yb, the gap in r²SCAN usually opens at the 4f levels, and was 4 to 8 times too narrow in our tests on five oxides.", "r²SCAN can choose the wrong magnetic order, or give one to a crystal that really has none."], "caution": "Some of these results are doubtful; see the notes after them.", "values": {"static_permittivity": 11.1, "electronic_permittivity": 3.09, "ionic_permittivity": 8.04, "refractive_index": 1.76, "principal_refractive_indices": [1.704, 1.785, 1.785], "birefringence": 0.081, "reflectance_below_the_gap": 0.076, "electronic_polarisability_Å3_per_formula_unit": 17.9, "static_permittivity_tensor": [[11.5, 0, 0.88], [0, 12.2, 0], [0.88, 0, 9.65]], "electronic_permittivity_tensor": [[3.08, 0, -0.14], [0, 3.19, 0], [-0.14, 0, 3.01]], "born_charges_e": [{"site": "Eu", "mean": 4.01, "tensor": [[4.12, 0, -0.06], [0, 4.27, 0], [0.1, 0, 3.64]]}, {"site": "Al1", "mean": 3.23, "tensor": [[3.25, 0, -0.05], [0, 3.3, 0], [-0.09, 0, 3.13]]}, {"site": "Al2", "mean": 3.25, "tensor": [[3.2, 0.04, 0.06], [-0.04, 3.23, 0.24], [0, 0.13, 3.31]]}, {"site": "B1", "mean": 2.28, "tensor": [[2.11, 0, -0.87], [0, 2.81, 0], [-0.87, 0, 1.9]]}, {"site": "B2", "mean": 2.22, "tensor": [[2.23, 0, -0.79], [0, 2.5, 0], [-1.09, 0, 1.94]]}, {"site": "B3", "mean": 2.23, "tensor": [[2.19, 0.25, -0.93], [0.27, 2.79, -0.57], [-0.62, -0.17, 1.69]]}, {"site": "O1", "mean": -1.89, "tensor": [[-1.74, 0, 0.1], [0, -2.55, 0], [0.12, 0, -1.39]]}, {"site": "O2", "mean": -1.86, "tensor": [[-1.78, 0, -0.11], [0, -2.57, 0], [0.01, 0, -1.22]]}, {"site": "O3", "mean": -1.84, "tensor": [[-1.8, -0.43, 0.5], [-0.57, -1.74, 0.22], [0.44, 0.24, -1.98]]}, {"site": "O4", "mean": -1.94, "tensor": [[-1.96, 0.56, 0.4], [0.57, -1.75, 0.05], [0.4, 0.14, -2.11]]}, {"site": "O5", "mean": -1.98, "tensor": [[-1.78, -0.74, 0.56], [-0.64, -2.14, 0.13], [0.29, 0.07, -2.01]]}, {"site": "O6", "mean": -1.89, "tensor": [[-2.11, 0.2, -0.12], [0.04, -2.41, 0.1], [0.02, 0.07, -1.13]]}, {"site": "O7", "mean": -1.82, "tensor": [[-1.84, 0.02, 0.41], [-0.22, -1.86, 0.16], [0.38, 0.2, -1.77]]}], "infrared_active_frequencies_cm-1": [77, 92, 105, 208, 221, 224, 247, 253, 254, 262, 285, 293, 300, 322, 328, 341, 367, 373, 378, 380, 397, 401, 411, 423, 444, 460, 464, 472, 489, 501, 522, 531, 555, 600, 611, 655, 659, 670, 670, 680, 694, 706, 752, 755, 772, 955, 979, 994, 1028, 1233, 1240, 1257, 1262, 1297, 1337, 1348, 1373], "permittivity_that_each_adds": [1.45, 1.57, 0.62, 0.04, 0.01, 0.0, 0.03, 0.02, 0.01, 0.01, 0.27, 0.12, 0.02, 0.03, 0.1, 0.18, 0.14, 0.17, 0.41, 0.03, 0.02, 0.14, 0.01, 0.03, 0.18, 0.0, 0.05, 0.49, 0.51, 0.21, 0.03, 0.16, 0.01, 0.0, 0.01, 0.0, 0.01, 0.0, 0.01, 0.27, 0.01, 0.02, 0.03, 0.02, 0.05, 0.0, 0.0, 0.01, 0.0, 0.16, 0.14, 0.0, 0.0, 0.03, 0.03, 0.08, 0.07], "other_optical_frequencies_cm-1": [], "highest_polar_longitudinal_frequency_cm-1": 1485}, "structure": {"cell": {"a": 7.308, "b": 9.226, "c": 5.925, "beta": 114.28}, "sites": [["Eu", "2a", 0, 0, 0], ["Al", "2a", 0, 0.5759, 0], ["Al", "4c", 0.2191, 0.2378, 0.5493], ["B", "2b", 0, 0.519, 0.5], ["B", "2b", 0, 0.9587, 0.5], ["B", "4c", 0.2175, 0.2945, 0.0569], ["O", "2b", 0, 0.1084, 0.5], ["O", "2b", 0, 0.3689, 0.5], ["O", "4c", 0.074, 0.5931, 0.3518], ["O", "4c", 0.1031, 0.8898, 0.3863], ["O", "4c", 0.1703, 0.2135, 0.2174], ["O", "4c", 0.1985, 0.442, 0.0362], ["O", "4c", 0.2, 0.728, 0.0897]], "relaxed_in": "r²SCAN", "starting_structure": "a calculated one from the Materials Project"}, "ground_state": {"method": "r²SCAN", "program": "dft", "energy_above_hull_meV_per_atom": 0, "magnetic_order": "ferromagnetic", "kind_of_order_is_decided_in_this_method": false}, "notes_on_the_results": {"notes": ["Of the 8.04 that the ions add to the mean permittivity, 1.57 comes from the vibration at 92 cm⁻¹ (kinetic energy 58% Eu and 28% O) and 1.45 from that at 77 cm⁻¹ (47% Eu and 40% O). The polar vibrations' mean frequency, weighted by what each adds and taken over inverse squares, is 125 cm⁻¹.", "The lowest optical vibration's kinetic energy is 47% Eu and 40% O, and the highest one's 72% B and 28% O.", "Where the gap without exact exchange is narrow or closed, as it is here, HSE06's electronic permittivity can be far off.", "For comparison, the crystal was relaxed again and calculated wholly in PBEsol, with a U of 8.8 eV on Eu. Its volume there is 0.1% larger. Its gap on the k-mesh is then 2.37 eV. That gives a mean electronic permittivity of 3.39 and a static one of 10.9, with the lowest vibration at 62 cm⁻¹. That relaxation, and any run in PBEsol with phonons or Berry phases, count in this record's times, but not in its values.", "The remaining notes are on the crystal's structure and ground state.", "The crystal's relaxation began in space group R32 with 20 atoms in the primitive cell, and didn't keep that symmetry.", "Its Eu has a moment of about 6 μB, which marks it as trivalent, or nearly so. The real trivalent ion has no moment in its ground state, since its orbital moment, which is left out here, cancels its spin. r²SCAN also puts its one empty majority-spin 4f level at or just above the Fermi level, which closes any real gap or makes it far too narrow.", "The magnetic order is undecided, since the lowest states are too close to rank with confidence."]}, "run_times": {"this_property": ["r²SCAN finite-difference Γ-point phonons with their ground state (20 atoms, 245 k-points, spin-polarised): 42 min on 16 vCPUs (Intel Xeon).", "r²SCAN single point with Berry-phase polarisation, 67 runs (20 atoms, 7×7×7 k-mesh, spin-polarised): 15 s to 1.9 min each on 16 vCPUs, summing to 56 min.", "HSE06 single point (20 atoms, 45 k-points, spin-polarised): 64 s on 16 vCPUs (Intel Xeon).", "HSE06 DFPT permittivity and Born charges with their ground state (20 atoms, 45 k-points, further k-points of its own for the field's response, spin-polarised): 5.5 min on 32 vCPUs (Intel Xeon).", "PBEsol+U single point, 4 runs (20 atoms, spin-polarised): from 12 s (36 k-points, light settings) to 20 s (48 k-points) on 4 vCPUs (AMD EPYC), summing to 62 s.", "PBEsol+U search for the lowest filling of the orbitals, 2 runs (20 atoms, 18 k-points, spin-polarised, light settings): 45 to 57 s each on 4 vCPUs (AMD EPYC).", "PBEsol+U relaxation, 3 runs (20 atoms, spin-polarised): from 16 s (48 k-points, 6 steps) to 36 s (245 k-points, 2 steps) on 16 vCPUs (AMD EPYC), summing to 69 s.", "PBEsol+U single point with band energies, 2 runs (20 atoms, 245 k-points, spin-polarised): 15 s (bands at 33 k-points) and 25 s (bands at 92 k-points) on 16 vCPUs (AMD EPYC).", "PBEsol+U DFPT Γ-point phonons, permittivity and Born charges with their ground state (20 atoms, 84 k-points, 128-point k-mesh for the field's response in a reduced basis, 320-point k-mesh for the sum of the electric susceptibility, spin-polarised): 29 min on 16 vCPUs (AMD EPYC).", "Together these used 38 vCPU-hours."]}}